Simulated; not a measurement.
{"series": "Guests put into the same voids of amorphous Ta₄N, in which only the guest changes", "guest": "Al", "host": "amorphous Ta₄N", "what": "One extra Al atom, put in turn into each cell's roomiest void and the roomiest that lies 4.5 Å or more from that, and the lowest way that was found out of the place in which it comes to rest. That can be the site of a host atom, which it has pushed away. These are single hops, often uphill or with neighbours moving too, and not a path across the film.", "method": "Plane-wave PAW DFT in our DFT code, in neutral cells at the host's own lattice, with a Gaussian smearing of 0.1 eV and no vibrational terms. r²SCAN relaxed the atoms to about 0.025 eV/Å, and ran climbing-image elastic bands to 0.06, at the one k-point (¼, ¼, ¼) and without the program's default test that a top has only one unstable direction. Its energies are single points with a search for lower electronic states, on a shifted 2×2×2 mesh, with a smooth cutoff centred on 510 eV, and are extrapolated to no smearing. PBEsol and RPBE have the same structures, scaled to the host's volume in that functional, with no relaxation or search of their own, so a very low barrier can come out negative. They start from r²SCAN's state, or for a foreign guest from V to Ni afresh, with a moment on it.", "search": "The learned potential PET-MAD-S 1.6 let the guest fall, up to six times, to any lower state that it found within 2 Å or behind a barrier under 0.3 eV. It then pulled it in up to 16 directions until it rested in a well 2 Å or more away, and relaxed up to six of those paths. r²SCAN ran up to four of the lowest. From r²SCAN's start, another learned potential then made bands to up to 32 points around the guest, and r²SCAN ran up to three of the lowest. Where r²SCAN met a lower start, both searches proposed again from there, for up to six rounds in all. r²SCAN's lowest band from the last start that moves the guest 1.8 Å or more is given, with any that ends in a well preferred. In 2 of the voids a like guest's result pointed to a much lower path or site, so its path, or its whole structure with this guest in its place, was tried too, with more rounds from any lower start. ", "definitions": "The solution energy is the cell's with the guest, less the host's and that of an atom of the guest's element. Where the host relaxed to a lower state once the guest was taken out, that state is the reference (host_settled_by_eV). The barrier is the path's top over its start, and the top over the element is the sum of those two. Any settling of the glass along the path counts in its top and end. An element's reference is its crystal, relaxed in each functional: face-centred cubic Al. A rate is (kT/h) exp(−barrier/kT), with that prefactor assumed, for a guest that is already at the start. It ignores the hop back, and so is no rate of diffusion. Neighbours lie within 0.45 Å of the sum of the two covalent radii. Charges and volumes are Bader's, and are null where the program warned of unstable basins at or beside the guest, and for Be, whose charges proved erratic. Moments are Hirshfeld's, and in a host that is otherwise no magnet a small one on the cell alone may be an artefact. atoms_near lists those within 3.6 Å of the guest, by their x, y and z from it in Å. band is at the one k-point, and gives each image's distance of the guest from its start in Å, and its energy in eV. Of the other bands, an unfinished one was usually stopped as too high, so its top is no saddle, and one to no well ends under 0.05 eV below its top. band's_warnings are the program's own codes. estimated_change_at_a_relaxed_volume_eV comes from the pressures and the bulk modulus, and isn't included in any value.", "lab_check": "This missed its check. It rests on three loose measurements of Cu's activation energy, with a mark of 25% on average. The last probably includes the energy of solution, and our mean top over the element is 58% under it. We found no value that we could use for amorphous Ta–N, Ta–Si–N, Ti–Si–N, W–N or a carbide. In 32 scored cases in metallic glasses the same barrier was on average 53% off, and too low in all. So these single hops' barriers and rates shouldn't be taken for those of long-range diffusion. No solution energy was checked.", "known_errors": "Sites differ, so in nitrides and carbides a case's mean solution energy has a standard error of about 0.24 eV (34% of its typical size), and its mean barrier one of 0.23 eV (18%). In other hosts those are 0.16 eV (26%) and 0.18 eV (16%). A missed path leaves a barrier too high, and a missed site leaves a solution energy too high and usually its barrier too low. A settling of the glass that no run exposed counts as binding, and leaves a solution energy too low. The later rounds of the search lowered the first round's top by over 0.1 eV in 161 of 791 voids. In 5% of hops the motion across the top is chiefly the host's, so the barrier of the guest's own step may differ. In 15 cases, a search twice as hard from another seed moved 90 solution energies by a mean of 0.24 eV (31% of their mean size): 22 down and 14 up by over 0.1 eV, and at worst by 2.0. It moved 88 barriers by a mean of 0.29 eV (22% of their mean size): 22 down and 24 up by over 0.1 eV, and at worst by 2.5. It moved those 15 cases' mean barriers by a mean of 0.16 eV (12% of their mean size). Going from the one k-point to the mesh moved 1309 barriers of voids and vacancies by a mean of 0.05 eV (5% of their mean size), and a 3×3×3 mesh then moved 16 voids' barriers by a mean of 0.02 eV (1% of their mean size). VASP's r²SCAN, on the same structures, differed from 23 barriers by a mean of 0.005 eV (0.5% of their mean size). The test of a top's order left 13 voids' barriers unchanged, 12 of them in metallic glasses. Three more, in trial cells of nitrides, gave no comparison, as the repeat found a lower start. No larger cell was tried.", "the_host": {"cells": "3 periodic cells with no surface, chosen from four or five for a low energy and no strong Bragg peak, though so small a cell can be partly ordered or demixed. Learned potentials quenched them from the melt (NEP89, under 1 GPa, at about 200 K/ps; PET-MAD-S 1.6 at about 300 K/ps), with springs to keep hot anions from pairing. The learned PET-MAD-S 1.6 annealed each briefly and kept whichever of 650 or more local disturbances, swaps of unlike atoms among them, lowered it, and r²SCAN relaxed it to about zero stress. Such a glass can still settle further, and a deposited film can be more porous, less pure or crystalline.", "atoms_in_a_cell": {"N": 20, "Ta": 80}, "in_r²SCAN_without_spin": {"density_g_cm3": 15.5, "one_cell's_rough_bulk_modulus_GPa": 220, "states_at_the_Fermi_level_per_eV_and_atom": 0.56, "mean_Bader_charges_e": {"N": -1.79, "Ta": 0.45}}}, "over_the_voids": {"solution_energy_eV": {"count": 6, "mean": {"r²SCAN": -0.56, "PBEsol": -0.52, "RPBE": -0.48}, "r²SCAN's_range": [-1.83, 1.17], "r²SCAN's_standard_error": 0.45, "methods'_agreement_beyond_0.05_eV": {"on_each_member's_sign": {"agree": 6, "disagree": 0}, "on_each_pair's_order": {"agree": 14, "disagree": 0, "too_close_to_tell": 1}}}, "barrier_eV": {"count": 6, "mean": {"r²SCAN": 2.17, "PBEsol": 2.1, "RPBE": 2.06}, "r²SCAN's_range": [0.79, 3.12], "r²SCAN's_standard_error": 0.37, "methods'_agreement_beyond_0.05_eV": {"on_each_member's_sign": {"agree": 6, "disagree": 0}, "on_each_pair's_order": {"agree": 13, "disagree": 1, "too_close_to_tell": 1}}}, "top_over_the_element_eV": {"count": 6, "mean": {"r²SCAN": 1.6, "PBEsol": 1.58, "RPBE": 1.58}, "r²SCAN's_range": [0.63, 2.21], "r²SCAN's_standard_error": 0.24, "methods'_agreement_beyond_0.05_eV": {"on_each_member's_sign": {"agree": 6, "disagree": 0}, "on_each_pair's_order": {"agree": 15, "disagree": 0}}}}, "voids": [{"cell": 1, "solution_energy_eV": {"r²SCAN": -0.93, "PBEsol": -0.85, "RPBE": -0.83}, "barrier_eV": {"r²SCAN": 2.99, "PBEsol": 2.85, "RPBE": 2.79}, "top_over_the_element_eV": {"r²SCAN": 2.07, "PBEsol": 2.0, "RPBE": 1.96}, "end_over_start_eV": {"r²SCAN": 1.7, "PBEsol": 1.72, "RPBE": 1.63}, "log10_of_the_hop's_rate_per_s": {"100 °C": {"r²SCAN": -27.6, "PBEsol": -25.6, "RPBE": -24.8, "spread": 2.8}, "400 °C": {"r²SCAN": -9.3, "PBEsol": -8.2, "RPBE": -7.8, "spread": 1.5}}, "in_r²SCAN": {"start's_distance_from_the_void_Å": 0.9, "at_the_start": {"neighbours": {"N": {"count": 1, "shortest_Å": 2.1, "mean_Å": 2.1}, "Ta": {"count": 11, "shortest_Å": 2.61, "mean_Å": 2.88}}, "charge_e": null, "moment_μB": 0.0, "atoms_near": "N 0.86 0.08 -1.91; Ta -1.14 -2.17 0.90; Ta 2.58 -0.18 -0.71; Ta 1.31 2.17 0.92; Ta -1.14 0.25 -2.46; Ta -1.38 2.39 -0.07; Ta -2.83 -0.06 -0.27; Ta -1.20 0.55 2.63; Ta 0.59 -2.05 -2.14; Ta 1.29 -1.01 2.54; Ta 1.69 -2.70 0.25; N 1.01 1.07 2.85; Ta 1.11 2.26 -2.00; N -2.70 1.32 1.26; N -0.76 -1.57 2.93"}, "host_atoms_displaced_over_1_Å_at_the_start": {"N": 1}, "rise_in_the_cell's_pressure_on_insertion_GPa": 1.9, "estimated_change_at_a_relaxed_volume_eV": {"solution_energy": -0.08, "barrier": -0.05}, "at_the_top": {"neighbours": {"N": {"count": 1, "shortest_Å": 1.9, "mean_Å": 1.9}, "Ta": {"count": 7, "shortest_Å": 2.55, "mean_Å": 2.75}}, "charge_e": 1.08, "volume_Å³": 10.3, "moment_μB": 0.0, "atoms_near": "N -1.57 1.07 0.02; Ta -1.90 -0.23 -1.69; Ta 0.69 -0.04 2.46; Ta -0.01 2.12 -1.47; Ta 0.72 -2.47 -0.23; Ta -0.54 2.50 1.19; Ta 2.53 1.50 -0.17; N 1.04 -2.13 1.90; Ta -1.20 -2.24 1.99; N 2.72 0.58 1.82; Ta 0.48 -0.22 -3.38; Ta -3.43 -0.28 0.75"}, "moving_most_across_the_top": "the guest", "at_the_end": {"neighbours": {"N": {"count": 1, "shortest_Å": 2.07, "mean_Å": 2.07}, "Ta": {"count": 9, "shortest_Å": 2.51, "mean_Å": 2.8}}, "charge_e": 0.96, "volume_Å³": 9.9, "moment_μB": 0.0}, "jump_Å": 3.5, "neighbours_left_behind": 8, "other_atoms_that_moved_over_1_Å": ["N 1.3"], "band": [[0.0, 0.0], [0.2, 0.33], [0.5, 1.13], [1.1, 2.43], [1.6, 2.95], [2.1, 2.99], [2.6, 2.84], [3.1, 2.64], [3.3, 2.12], [3.5, 1.65]], "other_bands'_tops_eV": ["2.99", "3.09", "3.20", "3.15 (unfinished)", "3.21 (unfinished)"], "moved_with_spin": false, "rise_in_the_cell's_pressure_from_start_to_top_GPa": 0.55}}, {"cell": 1, "solution_energy_eV": {"r²SCAN": -1.19, "PBEsol": -1.15, "RPBE": -1.01}, "barrier_eV": {"r²SCAN": 2.65, "PBEsol": 2.73, "RPBE": 2.6}, "top_over_the_element_eV": {"r²SCAN": 1.46, "PBEsol": 1.58, "RPBE": 1.59}, "end_over_start_eV": {"r²SCAN": 2.27, "PBEsol": 2.27, "RPBE": 2.17}, "log10_of_the_hop's_rate_per_s": {"100 °C": {"r²SCAN": -22.9, "PBEsol": -24.0, "RPBE": -22.3, "spread": 1.7}, "400 °C": {"r²SCAN": -6.7, "PBEsol": -7.3, "RPBE": -6.3, "spread": 1.0}}, "in_r²SCAN": {"start's_distance_from_the_void_Å": 0.8, "at_the_start": {"neighbours": {"Ta": {"count": 11, "shortest_Å": 2.67, "mean_Å": 2.96}}, "charge_e": 0.26, "volume_Å³": 14.1, "moment_μB": 0.0, "atoms_near": "Ta -2.18 1.54 0.01; Ta 1.66 0.15 -2.16; Ta 1.19 -0.12 2.47; Ta 1.53 2.36 -0.21; Ta -2.27 -1.85 0.20; Ta 1.83 -2.30 -0.21; Ta -0.70 1.71 -2.32; N -0.44 -2.98 0.10; Ta -1.90 -0.11 2.36; Ta 3.01 0.07 0.38; Ta -0.32 -2.61 -2.02; Ta -0.46 2.74 1.87; N 1.71 -2.08 -2.33; Ta -0.41 -2.75 2.23"}, "host_atoms_displaced_over_1_Å_at_the_start": {"N": 1, "Ta": 1}, "rise_in_the_cell's_pressure_on_insertion_GPa": 1.13, "estimated_change_at_a_relaxed_volume_eV": {"solution_energy": -0.03, "barrier": -0.01}, "at_the_top": {"neighbours": {"Ta": {"count": 9, "shortest_Å": 2.44, "mean_Å": 2.73}}, "charge_e": null, "moment_μB": 0.0, "atoms_near": "Ta 1.03 -1.80 1.27; Ta -1.28 2.01 0.81; Ta 1.41 1.20 -1.76; Ta -2.27 0.53 -1.31; Ta -1.02 -2.08 -1.37; Ta -2.05 -1.37 1.15; Ta 2.09 0.93 1.67; Ta -0.28 -0.02 3.05; Ta 2.73 -1.17 -0.90; N -0.66 -2.29 2.46"}, "moving_most_across_the_top": "Ta, 2.7 Å from the guest", "at_the_end": {"neighbours": {"Ta": {"count": 8, "shortest_Å": 2.52, "mean_Å": 2.68}}, "charge_e": null, "moment_μB": 0.0}, "jump_Å": 2.28, "neighbours_left_behind": 5, "other_atoms_that_moved_over_1_Å": ["Ta 2.3", "Ta 1.6", "Ta 1.3"], "band": [[0.0, 0.0], [0.3, 0.2], [0.7, 0.8], [1.4, 2.22], [1.8, 2.59], [2.1, 2.52], [2.3, 2.15]], "other_bands'_tops_eV": ["3.08", "3.16 (unfinished)", "3.61 (unfinished)", "5.47 (unfinished)"], "proposed_paths_that_gave_no_band": 1, "moved_with_spin": false, "rise_in_the_cell's_pressure_from_start_to_top_GPa": 0.17}}, {"cell": 2, "solution_energy_eV": {"r²SCAN": 0.31, "PBEsol": 0.1, "RPBE": 0.27}, "barrier_eV": {"r²SCAN": 1.9, "PBEsol": 2.17, "RPBE": 1.91}, "top_over_the_element_eV": {"r²SCAN": 2.21, "PBEsol": 2.26, "RPBE": 2.18}, "end_over_start_eV": {"r²SCAN": 1.76, "PBEsol": 1.99, "RPBE": 1.78}, "log10_of_the_hop's_rate_per_s": {"100 °C": {"r²SCAN": -12.8, "PBEsol": -16.4, "RPBE": -12.9, "spread": 3.6}, "400 °C": {"r²SCAN": -1.1, "PBEsol": -3.1, "RPBE": -1.2, "spread": 2.0}}, "in_r²SCAN": {"start's_distance_from_the_void_Å": 0.3, "at_the_start": {"neighbours": {"N": {"count": 1, "shortest_Å": 2.08, "mean_Å": 2.08}, "Ta": {"count": 8, "shortest_Å": 2.64, "mean_Å": 2.79}}, "charge_e": 0.7, "volume_Å³": 11.0, "moment_μB": 0.0, "atoms_near": "N -1.65 0.23 -1.25; N 1.07 0.01 -2.36; Ta -1.82 -1.86 -0.47; Ta 2.25 1.04 -0.95; Ta 1.42 -1.82 -1.35; Ta -2.29 1.12 0.82; Ta -0.12 2.66 -0.58; Ta 2.08 -0.86 1.57; Ta -0.86 -1.00 2.65; N -1.11 1.22 2.50; N 2.36 1.16 1.45; Ta -0.68 -0.87 -3.07; N -2.71 -1.04 1.54; Ta 0.86 1.26 3.06; Ta 0.12 -3.47 0.90; N 0.93 -2.34 2.57"}, "host_atoms_displaced_over_1_Å_at_the_start": {}, "rise_in_the_cell's_pressure_on_insertion_GPa": 1.35, "estimated_change_at_a_relaxed_volume_eV": {"solution_energy": -0.04, "barrier": -0.11}, "at_the_top": {"neighbours": {"N": {"count": 2, "shortest_Å": 1.81, "mean_Å": 1.91}, "Ta": {"count": 8, "shortest_Å": 2.49, "mean_Å": 2.77}}, "charge_e": null, "moment_μB": 0.0, "atoms_near": "N -1.20 0.63 1.20; N 1.90 -0.18 -0.62; Ta 0.80 -1.38 -1.91; Ta -1.05 -1.76 1.67; Ta 1.26 1.82 -1.46; Ta -1.65 2.11 -0.44; Ta 1.88 -1.92 0.66; Ta 0.34 2.40 1.41; Ta -2.97 -0.30 0.26; Ta 2.78 0.91 0.93; Ta -1.86 -2.61 -1.06; Ta -2.31 -0.31 -2.67; N -0.60 2.79 -2.10"}, "moving_most_across_the_top": "the guest", "at_the_end": {"neighbours": {"N": {"count": 2, "shortest_Å": 1.85, "mean_Å": 2.03}, "Ta": {"count": 9, "shortest_Å": 2.46, "mean_Å": 2.8}}, "charge_e": 1.38, "volume_Å³": 7.9, "moment_μB": 0.0}, "jump_Å": 2.59, "neighbours_left_behind": 4, "other_atoms_that_moved_over_1_Å": ["Ta 1.5"], "band": [[0.0, 0.0], [0.5, 0.08], [0.8, 0.35], [1.2, 0.89], [1.4, 0.91], [1.8, 1.58], [2.1, 1.79], [2.6, 1.63]], "other_bands'_tops_eV": ["2.01", "2.69", "2.91 (unfinished)", "3.33 (unfinished)", "3.34 (unfinished)"], "moved_with_spin": false, "rise_in_the_cell's_pressure_from_start_to_top_GPa": 1.26}}, {"cell": 2, "solution_energy_eV": {"r²SCAN": -1.83, "PBEsol": -1.61, "RPBE": -1.61}, "barrier_eV": {"r²SCAN": 3.12, "PBEsol": 2.74, "RPBE": 2.89}, "top_over_the_element_eV": {"r²SCAN": 1.29, "PBEsol": 1.13, "RPBE": 1.27}, "end_over_start_eV": {"r²SCAN": 1.72, "PBEsol": 1.32, "RPBE": 1.73}, "log10_of_the_hop's_rate_per_s": {"100 °C": {"r²SCAN": -29.2, "PBEsol": -24.1, "RPBE": -26.1, "spread": 5.1}, "400 °C": {"r²SCAN": -10.2, "PBEsol": -7.4, "RPBE": -8.5, "spread": 2.8}}, "in_r²SCAN": {"start's_distance_from_the_void_Å": 0.2, "at_the_start": {"neighbours": {"Ta": {"count": 10, "shortest_Å": 2.56, "mean_Å": 2.75}}, "charge_e": null, "moment_μB": 0.0, "atoms_near": "Ta 1.98 -0.21 -1.62; Ta -2.30 -0.77 0.92; Ta -0.94 1.96 1.52; Ta -0.31 -2.38 -1.19; Ta 2.11 1.05 1.32; Ta 0.67 2.56 -0.56; Ta -2.24 1.24 -0.96; Ta 1.61 -1.95 1.11; Ta 0.38 -0.34 3.03; Ta -0.35 0.87 -2.93"}, "host_atoms_displaced_over_1_Å_at_the_start": {}, "rise_in_the_cell's_pressure_on_insertion_GPa": 1.57, "estimated_change_at_a_relaxed_volume_eV": {"solution_energy": -0.06, "barrier": -0.03}, "at_the_top": {"neighbours": {"Ta": {"count": 9, "shortest_Å": 2.58, "mean_Å": 2.84}}, "charge_e": null, "moment_μB": 0.0, "atoms_near": "Ta 0.94 -0.47 -2.36; Ta 0.66 -2.45 0.54; Ta -0.46 -0.37 2.56; Ta -0.47 2.26 -1.28; Ta -1.86 1.71 0.97; Ta 1.13 2.22 1.33; Ta -2.94 -0.94 0.39; Ta -1.19 -2.48 -1.65; Ta 2.42 -0.82 2.00; Ta 3.15 -0.96 -0.85; Ta 2.77 1.81 -0.95; Ta -3.10 0.94 -1.55"}, "moving_most_across_the_top": "the guest", "at_the_end": {"neighbours": {"Ta": {"count": 11, "shortest_Å": 2.7, "mean_Å": 2.87}}, "charge_e": null, "moment_μB": 0.0}, "jump_Å": 2.53, "neighbours_left_behind": 4, "other_atoms_that_moved_over_1_Å": ["Ta 2.4", "Ta 2.4", "N 1.9", "Ta 1.3"], "band": [[0.0, 0.0], [0.0, 1.2], [0.1, 2.27], [0.1, 2.38], [0.2, 2.27], [0.5, 2.88], [1.1, 3.07], [1.7, 2.81], [2.2, 2.07], [2.5, 1.82], [2.5, 1.73]], "other_bands'_tops_eV": ["3.78 (unfinished)", "3.78 (unfinished)", "3.78 (unfinished)", "4.61 (unfinished)"], "moved_with_spin": false, "rise_in_the_cell's_pressure_from_start_to_top_GPa": 0.4}}, {"cell": 3, "solution_energy_eV": {"r²SCAN": -0.91, "PBEsol": -0.76, "RPBE": -0.77}, "barrier_eV": {"r²SCAN": 1.54, "PBEsol": 1.47, "RPBE": 1.49}, "top_over_the_element_eV": {"r²SCAN": 0.63, "PBEsol": 0.71, "RPBE": 0.72}, "end_over_start_eV": {"r²SCAN": 0.87, "PBEsol": 0.84, "RPBE": 0.88}, "log10_of_the_hop's_rate_per_s": {"100 °C": {"r²SCAN": -7.9, "PBEsol": -7.0, "RPBE": -7.3, "spread": 0.9}, "400 °C": {"r²SCAN": 1.6, "PBEsol": 2.1, "RPBE": 2.0, "spread": 0.5}}, "in_r²SCAN": {"start's_distance_from_the_void_Å": 0.2, "at_the_start": {"neighbours": {"Ta": {"count": 10, "shortest_Å": 2.54, "mean_Å": 2.76}}, "charge_e": null, "moment_μB": 0.0, "atoms_near": "Ta -1.23 -2.19 -0.40; Ta -0.23 -0.01 -2.53; Ta -0.08 2.20 1.37; Ta -2.07 0.29 1.54; Ta 1.71 1.69 -1.06; Ta -0.12 -1.66 2.19; Ta 1.68 -2.16 -0.45; Ta 2.40 -0.01 1.49; N 2.79 -0.19 -0.60; Ta -2.73 0.28 -1.56; Ta -1.26 2.75 -1.09; N 0.26 2.15 -2.50"}, "host_atoms_displaced_over_1_Å_at_the_start": {}, "rise_in_the_cell's_pressure_on_insertion_GPa": 1.63, "estimated_change_at_a_relaxed_volume_eV": {"solution_energy": -0.06, "barrier": -0.02}, "at_the_top": {"neighbours": {"Ta": {"count": 8, "shortest_Å": 2.56, "mean_Å": 2.79}}, "charge_e": 0.34, "volume_Å³": 13.4, "moment_μB": 0.0, "atoms_near": "Ta -0.41 1.78 -1.80; Ta -1.17 -1.73 1.51; Ta -2.58 0.74 0.11; Ta 0.86 -2.33 -1.24; Ta 2.63 0.09 -0.98; Ta 1.74 -1.79 1.35; Ta 1.64 2.26 0.56; N 2.62 0.30 1.15; Ta -2.20 -1.88 -1.34; N 0.24 -3.40 0.65; Ta 0.41 -0.12 -3.51; N 0.23 3.54 -0.54"}, "moving_most_across_the_top": "the guest", "at_the_end": {"neighbours": {"Ta": {"count": 10, "shortest_Å": 2.7, "mean_Å": 2.86}}, "charge_e": null, "moment_μB": 0.0}, "jump_Å": 2.63, "neighbours_left_behind": 5, "other_atoms_that_moved_over_1_Å": ["Ta 2.3", "Ta 1.7", "N 1.2"], "band": [[0.0, 0.0], [0.2, 0.47], [0.4, 0.92], [0.6, 1.02], [0.6, 0.98], [1.8, 1.55], [2.3, 1.53], [2.5, 1.42], [2.5, 1.32], [2.6, 1.19], [2.6, 0.8]], "other_bands'_tops_eV": ["2.57", "1.55 (to no well)", "3.16 (unfinished)"], "moved_with_spin": false, "rise_in_the_cell's_pressure_from_start_to_top_GPa": 0.28}}, {"cell": 3, "solution_energy_eV": {"r²SCAN": 1.17, "PBEsol": 1.14, "RPBE": 1.11}, "barrier_eV": {"r²SCAN": 0.79, "PBEsol": 0.63, "RPBE": 0.64}, "top_over_the_element_eV": {"r²SCAN": 1.96, "PBEsol": 1.77, "RPBE": 1.75}, "end_over_start_eV": {"r²SCAN": -0.08, "PBEsol": -0.08, "RPBE": -0.05}, "log10_of_the_hop's_rate_per_s": {"100 °C": {"r²SCAN": 2.3, "PBEsol": 4.4, "RPBE": 4.2, "spread": 2.1}, "400 °C": {"r²SCAN": 7.3, "PBEsol": 8.4, "RPBE": 8.3, "spread": 1.1}}, "in_r²SCAN": {"start's_distance_from_the_void_Å": 0.5, "at_the_start": {"neighbours": {"Ta": {"count": 9, "shortest_Å": 2.42, "mean_Å": 2.74}}, "charge_e": 0.67, "volume_Å³": 10.4, "moment_μB": 0.0, "atoms_near": "Ta 0.09 1.12 -2.14; Ta 1.50 -0.34 1.96; Ta -0.95 -2.25 0.72; Ta -1.10 2.40 0.18; N 0.72 -2.52 -0.71; N -2.44 -0.77 1.11; Ta -2.58 -0.13 -1.08; Ta 2.23 -0.96 -1.42; Ta -0.97 0.17 2.73; Ta 2.33 1.75 0.25; Ta -0.57 -2.05 -2.23; N 0.83 3.28 0.60"}, "host_atoms_displaced_over_1_Å_at_the_start": {}, "rise_in_the_cell's_pressure_on_insertion_GPa": 1.99, "estimated_change_at_a_relaxed_volume_eV": {"solution_energy": -0.09, "barrier": -0.01}, "at_the_top": {"neighbours": {"Ta": {"count": 9, "shortest_Å": 2.49, "mean_Å": 2.78}}, "charge_e": 0.51, "volume_Å³": 11.6, "moment_μB": 0.0, "atoms_near": "Ta -0.15 0.41 -2.45; Ta 1.47 -0.40 2.01; Ta -0.92 -2.28 0.94; Ta -1.18 2.35 0.25; Ta 2.04 -1.23 -1.47; Ta -2.66 -0.19 -0.89; N 0.64 -2.72 -0.54; Ta 2.29 1.67 0.37; N -2.47 -0.83 1.28; Ta -1.00 0.12 2.79; Ta -0.87 -2.51 -1.90; N 0.79 3.18 0.67"}, "moving_most_across_the_top": "Ta, 2.5 Å from the guest", "at_the_end": {"neighbours": {"Ta": {"count": 9, "shortest_Å": 2.57, "mean_Å": 2.82}}, "charge_e": null, "moment_μB": 0.0}, "jump_Å": 2.16, "neighbours_left_behind": 5, "other_atoms_that_moved_over_1_Å": ["Ta 2.0"], "band": [[0.0, 0.0], [0.1, 0.25], [0.1, 0.72], [0.4, 0.39], [1.0, 0.23], [1.7, 0.09], [2.2, -0.07]], "other_bands'_tops_eV": ["0.91", "0.64 (to no well)", "0.91 (unfinished)", "1.78 (unfinished)", "1.80 (unfinished)"], "moved_with_spin": false, "rise_in_the_cell's_pressure_from_start_to_top_GPa": 0.15}}], "run_times": ["a search for paths on the learned potential PET-MAD-S 1.6 (101 atoms): 3,511 s on 16 vCPUs (AMD EPYC).", "r²SCAN relaxations and elastic bands in our DFT code, for a guest in a void, 12 runs (101 atoms): 42 to 130 s each on one H200.", "searches for saddles and their ends with a learned potential, and not DFT, 7 runs (101 atoms): 33 to 117 s each on one shared H100.", "searches for lower electronic states, and single points in r²SCAN, PBEsol and RPBE, in our DFT code, 7 runs (100 to 101 atoms): 51 to 164 s each on one H200.", "r²SCAN relaxations and elastic bands in our DFT code, for a guest in a void, 4 runs (101 atoms): 37 to 126 s each on one H100.", "a search for paths on the learned potential PET-MAD-S 1.6 (101 atoms): 1,746 s on 4 vCPUs (AMD EPYC 9755).", "searches for lower electronic states, and single points in r²SCAN, PBEsol and RPBE, in our DFT code, 2 runs (100 to 101 atoms): 65 to 146 s each on one H100.", "r²SCAN relaxation of an element's crystal in our DFT code (1 atoms): 6 s on 8 vCPUs (AMD EPYC).", "PBEsol relaxation of an element's crystal in our DFT code (1 atoms): 5 s on 8 vCPUs (AMD EPYC).", "RPBE relaxation of an element's crystal in our DFT code (1 atoms): 6 s on 8 vCPUs (AMD EPYC)."]}